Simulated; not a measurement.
{"formula": "PdCu3Ga8", "space_group": "Pm-3m", "property": "optical response and colour of a metal", "method": {"name": "r²SCAN", "program": "dft", "known_error": "In our tests on 21 metals, its reflectance near 633 nm missed the measured one by 4 percentage points in the median, but by 19 to 28 in copper, TiN and AuAl₂, and in an earlier test by 38 in VN."}, "notes": ["The spectrum is that of independent particles, without local fields or spin–orbit coupling. The free electrons' damping isn't calculated, but taken as 0.1 eV. The transitions between bands are smeared by 0.1 eV, and their lifetimes, which would smooth peaks and dips, are left out.", "A reflectance is a flat surface's at normal incidence, and the colour is that of its mirror reflection in daylight. They and ε are means over polarisations. The film is free-standing and has that mean ε, and the sunlight is AM1.5G. The sphere is far smaller than the wavelength, and a value for a range is a mean over photon energy. The dip is the lowest clear local minimum from 390 to 750 nm, and its place is only rough.", "r²SCAN puts the filled d bands of Cu too high, so any transitions from them begin too low, in a true metal by some tenths of an eV.", "The lowest plasmon is taken as the first energy at which ε₁ rises through zero with an ε₂ under 2, or under 5 if that zero is sharp. The strongest peak of energy loss can lie far higher. Over 8 eV ε₁ often grazes zero, so the plasmon can be many eV wide, and another zero could have counted. Its energy hasn't been tested against measurement."], "values": {"unscreened_plasma_energy_of_free_electrons_eV": 7.32, "lowest_plasmon_eV": 14.57, "interband_onset_eV": null, "reflectance_percent": {"450 nm": 76, "550 nm": 64, "633 nm": 62, "650 nm": 64}, "permittivity_at_633_nm": {"ε1": -7.9, "ε2": 19}, "dip_in_reflectance": {"wavelength_nm": 610, "reflectance_percent": 61}, "interband_ε2": {"0.5 eV": 133, "0.75 eV": 84, "1 eV": 32, "1.25 eV": 18, "1.5 eV": 15, "2 eV": 19, "3 eV": 11, "5 eV": 4.1}, "plasmonic_quality_−ε1/ε2_at_633_nm": 0.43, "colour_CIELAB": {"L*": 84, "a*": 2, "b*": -10, "C*": 10}, "sunlight_absorbed_by_an_opaque_piece_percent": 22, "daylight_through_a_10_nm_film_percent": 17, "absorption_of_a_small_sphere_in_water_um2_per_um3": {"400 to 700 nm": 9.8, "700 to 1350 nm": 2.6}, "mean_interband_ε2_from_800_to_2500_nm": 51}, "structure": {"cell": {"a": 5.793}, "sites": [["Pd", "1a", 0, 0, 0], ["Cu", "3c", 0, 0.5, 0.5], ["Ga", "8g", 0.2549, 0.2549, 0.2549]], "relaxed_in": "r²SCAN", "starting_structure": "a calculated one from the Alexandria database"}, "ground_state": {"method": "r²SCAN", "program": "dft", "energy_above_hull_meV_per_atom": 0, "magnetic_order": "none"}, "notes_on_the_results": {"notes": ["With the transitions between bands, the lowest plasmon lies at 14.57 eV, where the mean ε₁ rises through zero and ε₂, with the free electrons' part, is 0.57.", "Up to 8 eV, the mean ε₂ of the transitions between bands has local peaks of 28 at 2.4 eV and 4.9 at 5.7 eV. It is already over 1 at 0.3 eV, the lowest energy that is looked at, so no onset is given. A clear window, in which it stays under 1 just above the plasmon, is looked for only where the plasmon lies under 5 eV.", "Between 0.5 and 5 eV, a small sphere of it in water absorbs with its most prominent peak at 1.96 eV, where its cross-section for each volume is 11 μm² per μm³ and ε is −7.8 + 19i. By 5 eV that cross-section has risen further, to 130. The sphere's plasmon needs ε₁ near −3.5 and a small ε₂."]}, "run_times": {"this_property": ["r²SCAN single point with independent-particle optics (12 atoms, 500 k-points, 156 bands, k·p interpolation between the k-points): 98 s on 4 vCPUs (AMD EPYC)."]}}